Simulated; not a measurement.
{"formula": "Ca2CrWO6", "space_group": "P-1", "property": "a calculation that gave no result", "of": {"calculation": "the spins' linear response", "settings": {"transition": "Curie", "functional": "r2SCAN"}}, "method": {"name": "the spins' linear response, for the crystal as relaxed in r²SCAN+U (U = 1 eV on Cr and 3 eV on W)", "program": "dft"}, "notes": ["The remaining notes are on the crystal's structure and ground state.", "The gap in r²SCAN+U may be too narrow, but a U on Mo or W can also open a gap in a crystal that is really a metal.", "The magnetic orders were compared without spin–orbit coupling, which is strong on W, and can change which is lowest.", "r²SCAN+U can choose the wrong magnetic order, or give one to a crystal that really has none.", "With a U, an order of the d orbitals can distort a crystal far more than it really does."], "caution": "The crystal's structure or ground state is in some doubt; see the notes after the results.", "structure": {"cell": {"a": 5.404, "b": 5.457, "c": 9.398, "alpha": 73.98, "beta": 73.62, "gamma": 60.7}, "sites": [["Ca", "2i", 0.1362, 0.1078, 0.6232], ["Ca", "2i", 0.3539, 0.3874, 0.8763], ["Cr", "2i", 0.2521, 0.2478, 0.2494], ["W", "1a", 0, 0, 0], ["W", "1h", 0.5, 0.5, 0.5], ["O", "2i", 0.1083, 0.5969, 0.1005], ["O", "2i", 0.1446, 0.6537, 0.6514], ["O", "2i", 0.2238, 0.0325, 0.1242], ["O", "2i", 0.2914, 0.4652, 0.3787], ["O", "2i", 0.337, 0.8576, 0.8506], ["O", "2i", 0.4018, 0.9022, 0.3994]], "relaxed_in": "r²SCAN+U (U = 1 eV on Cr and 3 eV on W)", "starting_structure": "a calculated one from the Alexandria database"}, "ground_state": {"method": "r²SCAN+U", "program": "dft", "energy_above_hull_meV_per_atom": 41, "magnetic_order": "ferrimagnetic", "kind_of_order_is_decided_in_this_method": false}, "notes_on_the_results": {"notes": ["The calculation in r²SCAN gave no ordering temperature. The response leaves out the U with which the crystal was relaxed. The response didn't end in the time that it was given, so there are no values.", "The remaining notes are on the crystal's structure and ground state.", "The crystal's relaxation began in space group C2/m with 10 atoms in the primitive cell, and didn't keep that symmetry.", "Another structure of this formula, one from the Materials Project in space group P2_1/c, lies 16 meV per atom below the crystal.", "The lowest calculated mixture of competing phases rests on the fitted energy of W, with which that metal's compounds are usually off by 0.1 eV for each of its atoms, and seldom by over 0.3. Alloys and other metal-rich compounds of W are left out in r²SCAN+U, and one of them might lower the mixture.", "The magnetic order is undecided, since the order that was lowest in rougher runs has no final run on this structure.", "The pattern of the opposed spins is in doubt, since the order that was lowest in rougher runs seems to lack a change of structure by which the ground state gained.", "Against the structure on which the magnetic orders were first compared, the lowest one's relaxation strains the crystal by up to 1.5% and shifts atoms by up to 0.08 Å."]}, "run_times": {"this_calculation": ["r²SCAN single point (40 atoms, 36 k-points, spin-polarised, light settings): 54 s on 16 vCPUs (Intel Xeon).", "r²SCAN single point with exchange couplings, unfinished (40 atoms, 216 k-points, spin-polarised): 5.0 h on 32 vCPUs (Intel Xeon).", "Together these used 160 vCPU-hours."]}}